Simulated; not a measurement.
{"formula": "Cu2ZnGeTe4", "space_group": "I-4", "property": "point defect", "of": {"defect": "Cu vacancy", "site": ["Cu", "2a", 0, 0, 0]}, "method": {"name": "HSE06 supercell at one k-point, with the atoms held where r²SCAN+rVV10 left them after a search in PBEsol, and corrected for its size", "program": "VASP 6.6.1, with our DFT code for the band gap and the permittivities, and pydefect 0.10.1 for the correction", "known_error": "This sort of defect wasn't checked systematically, but donors' levels deeper than 0.1 eV were 0.3 eV from measured ones on average, and anion vacancies' 0.5 eV; those tests had no host whose gap r²SCAN closes."}, "notes": ["A shallow level's depth isn't the hybrid's own, since the model takes its mass and permittivity from the study in r²SCAN.", "The remaining notes are on the crystal's structure and ground state.", "r²SCAN+rVV10 puts Cu's and Ag's filled d levels too high, so such a compound's gap is typically 0.6 to 1.1 eV too narrow, and can close."], "caution": "Some of these results are doubtful; see the notes after them.", "values": {"host_band_gap_eV": 0.55, "stable_charges": [0, -1], "transition_levels": [{"charges": "0/-1", "above_valence_band_eV": 0.02, "below_conduction_band_eV": 0.53, "kind": "shallow acceptor"}]}, "structure": {"cell": {"a": 5.991, "c": 11.923}, "sites": [["Cu", "2a", 0, 0, 0], ["Cu", "2c", 0, 0.5, 0.25], ["Zn", "2b", 0, 0, 0.5], ["Ge", "2d", 0, 0.5, 0.75], ["Te", "8g", 0.239, 0.2491, 0.1236]], "relaxed_in": "r²SCAN+rVV10", "starting_structure": "a calculated one from the Materials Project"}, "ground_state": {"method": "r²SCAN+rVV10", "program": "our DFT code", "energy_above_hull_meV_per_atom": 11, "magnetic_order": "none"}, "notes_on_the_results": {"notes": ["Charges from +1 to −1 were calculated, in a supercell of 48 atoms whose images lie 11.2 Å apart. There, at one mean-value k-point, away from Γ, VASP relaxed seven defect structures with PBEsol, and then, with r²SCAN+rVV10, the best at each charge that the defect held. A relaxation stops, often at its first step in the second functional, once it is predicted to gain under 4 meV more in the first or 8 meV in the second, and that gain is counted. One that runs out of steps may have up to 50 meV left. The size correction (after Kumagai and Oba) uses a static permittivity of 14.5 to 14.8 by axis, from our DFT code's perturbation theory with r²SCAN. That functional gives this crystal a direct gap of only 0.22 eV, so the permittivity is a rough one, from a coarse k-mesh that avoids the points of high symmetry. Of two sites it is on the one that is lowest at a charge of −1, by 0.06 eV in PBEsol. Its other charges were started only there, and on another site its levels may differ.", "VASP then ran HSE06 on two of the defect's structures and on the perfect cell, with the atoms held. Those are the states that were stable in r²SCAN or might become so, and the hybrid hasn't tested any other charge. The valence-band top is the perfect cell's highest level, moved by r²SCAN's step from its k-point to the true top, and the gap of 0.5 eV is HSE06's by our DFT code. Spin–orbit coupling is left out, and may narrow that gap by up to a few tenths of an eV.", "As the Fermi level rises through the gap, the defect's charge goes from 0 to −1. (0/−1) is shallow: no deeper state of its hole was found, and a hydrogen-like model with a calculated band mass of 0.33 free-electron masses binds it by roughly 0.021 eV. No positive state was found to be stable in the gap.", "Counting from the valence-band top, the study from r²SCAN+rVV10's energies, in the same gap, has (0/−1) shallow, about 0.021 eV from the valence-band top by a hydrogen-like model.", "At a charge of −1, its 4 nearest Te (at first 2.54 Å away) move about 0.15 Å inwards.", "In HSE06 some of the charge is in a band at a charge of 0, so that state is left out.", "These further numbers aren't settled. A state at a charge of 0 isn't counted, since some of the charge is in a band. If it is counted, then by HSE06's own states, at 0 and −1, (0/−1) lies 0.01 eV above the valence-band top. The energy of so spread a hole depends on the cell. At its one k-point, the perfect crystal's highest filled level lies 0.17 eV below the valence-band top, and the hole gains up to 0.10 eV by exchange with itself.", "With so narrow a gap in r²SCAN the bands are far from parabolic, so the band mass is rough, and so is a shallow level's depth.", "In r²SCAN+rVV10 the crystal's bands meet or nearly do, so its step to the valence-band top is rough."]}, "run_times": {"this_property": ["Our DFT code, r²SCAN single point, 2 runs (8 atoms): 10 s (4×4×4 k-mesh) and 24 s (432 k-points) on 4 vCPUs (AMD EPYC).", "Our DFT code, r²SCAN single point with band energies (8 atoms, 200 k-points, bands at 162 k-points): 18 s on 16 vCPUs (AMD EPYC).", "Our DFT code, r²SCAN single point with band energies, 3 runs (8 atoms): from 11 s (5×5×5 k-mesh, bands at 4 k-points) to 15 s (200 k-points, bands at 3 k-points) on 4 vCPUs (AMD EPYC), summing to 41 s.", "Our DFT code, HSE06 single point with band energies, 2 runs (8 atoms, 75 k-points, bands at 3 k-points): 68 to 72 s each on 16 vCPUs (AMD EPYC).", "Our DFT code, HSE06 single point (8 atoms, 75 k-points): 43 s on 16 vCPUs (AMD EPYC).", "Our DFT code, r²SCAN DFPT permittivity and Born charges with their ground state (8 atoms, 4×4×4 k-mesh): 3.2 min on 16 vCPUs (AMD EPYC).", "Our DFT code, r²SCAN DFPT Γ-point phonons with their ground state (8 atoms, 4×4×4 k-mesh): 11 min on 16 vCPUs (AMD EPYC).", "pydefect, finite-size charge corrections, 7 runs: 2 s each on 4 vCPUs (AMD EPYC), summing to 14 s.", "Its runs, timed or not, include those on the perfect crystal, and the semilocal search for the defect's structures."]}}